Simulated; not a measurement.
{"formula": "V(SO4)F", "space_group": "P-1", "property": "orbital make-up of the electronic states", "method": {"name": "r²SCAN+U (U = 1 eV on V), with Löwdin's projections of the states", "program": "our DFT code", "known_error": "In our tests on eleven compounds of Cr to Ni, VASP's U, which acts on other orbitals than our DFT code's, gave the d states 1 to 9 points more of the valence edge, in one made the lowest empty state another band's, and moved the d states' centre up by up to 0.4 eV and the anion's p down by up to 0.6 in the five where those were compared, while another choice of orbitals often changes a share by 10 to 60% of itself."}, "notes": ["Our DFT code projects the states on free atoms' orbitals, made orthogonal by Löwdin's method, and our own script averages over energy, so counts and shares are approximate.", "A shell's centre is the mean energy of the middle 80% of its filled states, over all its element's atoms, and its marks are the means around their 10% and 90% points. Its count includes its share of the bonds, so a formally empty shell has one too.", "What a shell has below the lowest energy that is counted, as in the 2s bands of N, O and F, is left out, so its count can be short.", "Energies are from the valence-band top, and states are counted down to −12 eV. A shell may have gaps between its marks, so its centre is a mean and needn't be a level. Weight in a distant band can pull a mark far out, and the centre too.", "The U lowers the filled states of the shell that it acts on and raises the empty ones, so these figures depend on its size.", "The shares of the highest filled and the lowest empty state are means over any states that are degenerate with them. Those within 0.3 eV can differ, since a flatter band nearby can outweigh that state.", "The rest of the states lies in shells that aren't named, such as most elements' outer s, or in no orbital, as between the atoms. Most metals' empty p shells aren't projected on, so their neighbours' counts and shares take in part of that weight.", "The remaining notes are on the crystal's structure and ground state.", "In our tests on oxides, the gap in r²SCAN with a U missed measured ones by 0.5 eV on average, and was about as often too wide as too narrow.", "r²SCAN+U can choose the wrong magnetic order, or give one to a crystal that really has none."], "caution": "The crystal's structure or ground state is in some doubt; see the notes after the results.", "structure": {"cell": {"a": 5.151, "b": 5.187, "c": 7.269, "alpha": 108.18, "beta": 109.31, "gamma": 95.24}, "sites": [["V", "1a", 0, 0, 0], ["V", "1b", 0, 0, 0.5], ["S", "2i", 0.3336, 0.6343, 0.2622], ["O", "2i", 0.1314, 0.6699, 0.37], ["O", "2i", 0.2692, 0.761, 0.1022], ["O", "2i", 0.3113, 0.3322, 0.1634], ["O", "2i", 0.3788, 0.2468, 0.582], ["F", "2i", 0.112, 0.9425, 0.7644]], "relaxed_in": "r²SCAN+U (U = 1 eV on V)", "starting_structure": "a guess, made by putting other elements into another crystal's structure, and relaxing or resizing it with learned potentials"}, "values": {"filled_shells": {"V 3d": {"electrons_per_atom": 3.0, "centre_eV": -2.44, "lower_mark_eV": -7.3, "upper_mark_eV": -0.3}, "S 3p": {"electrons_per_atom": 1.2, "centre_eV": -7.9, "lower_mark_eV": -8.6, "upper_mark_eV": -4.8}, "O 2p": {"electrons_per_atom": 4.9, "centre_eV": -4.58, "lower_mark_eV": -8.7, "upper_mark_eV": -2.1}, "F 2p": {"electrons_per_atom": 5.6, "centre_eV": -5.23, "lower_mark_eV": -6.7, "upper_mark_eV": -3.8}}, "shares_within_0.3_eV_of_the_valence_band_top_percent": {"V 3d": 72, "O 2p": 22, "F 2p": 4, "the rest": 2}, "shares_within_0.3_eV_of_the_conduction_band_bottom_percent": {"V 3d": 86, "O 2p": 8, "F 2p": 4, "S 3p": 1, "the rest": 2}, "shares_of_the_highest_filled_state_percent": {"V 3d": 67, "O 2p": 27, "F 2p": 4, "the rest": 2}, "shares_of_the_lowest_empty_state_percent": {"V 3d": 89, "O 2p": 6, "F 2p": 2, "S 3p": 1, "the rest": 2}, "other_spins_edge_below_the_valence_band_top_eV": 1.77, "other_spins_edge_above_the_conduction_band_bottom_eV": 1.27, "top_and_bottom_have_opposite_spins": false}, "ground_state": {"method": "r²SCAN+U", "program": "our DFT code", "energy_above_hull_meV_per_atom": 0, "magnetic_order": "ferromagnetic", "kind_of_order_is_decided_in_this_method": false}, "notes_on_the_results": {"notes": ["The remaining notes are on the crystal's structure and ground state.", "The magnetic order is undecided, since the lowest states are too close to rank with confidence.", "The gap depends on the order: in r²SCAN+U and on the same k-points, another state, with opposed spins and no net moment, has a gap that is 0.28 eV wider.", "The electrons with a U may settle in several states, and this is the lowest that a search found in this cell."]}, "run_times": {"this_property": ["Our DFT code, r²SCAN+U single point with density of states (14 atoms, 120 k-points, 1,296-point k-mesh for the density of states, spin-polarised): 96 s on 16 vCPUs (AMD EPYC)."]}}